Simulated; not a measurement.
{"material": "amorphous Zn₆₇In₃₃ oxide", "nominal_atomic_percent": {"In": 15.24, "O": 53.81, "Zn": 30.95}, "how_its_cells_were_made": "The learned potential PET-MAD-S 1.6 cooled 6 melts of about 102 atoms (starting temperature 2700 to 3300 K) at 59 to 73 K/ps, with its pressure corrected to DFT's, to 45% of their starting temperature, and then to 300 K in a few ps. VASP, in r²SCAN+rVV10 without spin, then relaxed each glass's atoms and volume at 0 K. Springs kept the hot anions from pairing. So fast a quench leaves more disorder than a real glass has, and the composition may really crystallise or unmix.", "cell": "Number 1 of 6. One cell's values scatter about the glass's.", "atoms_in_the_cell": {"In": 16, "O": 56, "Zn": 32}, "structure": {"method": "A learned potential's quench, last relaxed in r²SCAN+rVV10 by our DFT code.", "cubic_cell_side_angstrom": 11.022, "positions_angstrom": {"In": [[10.1, 3.39, 0.41], [10.9, 1.43, 6.79], [4.65, 2.44, 3.2], [3.77, 5.85, 6.5], [4.81, 1.85, 10.01], [5.56, 10.54, 4.09], [6.38, 7.92, 5.64], [7.74, 1.74, 5.22], [0.54, 5.04, 6.49], [8.39, 6.54, 0.47], [0.33, 2.68, 3.64], [7.48, 9.85, 10.46], [10.51, 8.84, 1.47], [10.09, 0.47, 10.32], [8.74, 9.45, 7.06], [2.66, 3.8, 1.11]], "O": [[5.85, 3.52, 9.36], [1.89, 5.58, 2.0], [0.33, 9.85, 10.79], [0.4, 3.09, 5.64], [2.82, 10.74, 0.92], [4.86, 9.32, 5.9], [6.62, 6.07, 1.37], [8.63, 10.68, 8.89], [10.82, 1.45, 1.11], [1.36, 7.08, 10.11], [2.35, 2.53, 2.72], [6.05, 8.5, 10.81], [6.17, 3.03, 5.19], [3.55, 10.08, 3.65], [1.33, 8.96, 5.39], [11.02, 5.92, 4.64], [9.51, 7.09, 2.25], [7.47, 6.05, 9.5], [9.6, 9.82, 3.12], [9.15, 2.03, 3.72], [6.82, 8.72, 7.75], [8.75, 2.05, 7.06], [4.76, 4.56, 3.07], [0.26, 1.09, 8.8], [4.65, 2.76, 0.99], [9.12, 8.4, 10.86], [5.72, 6.04, 5.87], [3.75, 3.93, 7.34], [2.35, 9.55, 8.5], [4.21, 1.33, 4.9], [7.98, 5.17, 4.0], [7.16, 10.8, 5.68], [6.44, 8.62, 3.41], [3.11, 6.84, 4.72], [5.05, 0.98, 7.81], [2.89, 1.33, 9.54], [8.55, 0.09, 0.78], [8.92, 2.77, 9.68], [7.87, 3.33, 1.06], [3.87, 7.58, 1.73], [9.43, 5.29, 7.01], [6.54, 0.82, 10.3], [1.14, 8.35, 2.59], [0.81, 0.6, 3.65], [1.13, 3.64, 10.79], [9.89, 5.35, 10.65], [1.83, 0.52, 6.49], [0.42, 3.99, 8.3], [1.88, 6.42, 7.22], [10.06, 8.05, 8.0], [10.31, 10.52, 6.25], [4.36, 6.72, 8.47], [10.44, 4.04, 2.39], [6.29, 1.09, 2.86], [8.46, 7.94, 5.43], [3.8, 5.15, 10.92]], "Zn": [[11.01, 10.01, 4.43], [1.47, 2.58, 9.17], [0.98, 9.72, 7.12], [8.48, 3.83, 2.85], [7.73, 1.44, 8.73], [2.84, 9.21, 2.07], [6.19, 4.84, 4.45], [3.24, 8.78, 5.09], [4.41, 4.79, 9.07], [0.03, 5.87, 2.57], [3.18, 0.41, 7.78], [5.44, 4.64, 1.08], [5.77, 7.82, 1.64], [5.86, 10.4, 7.23], [3.54, 6.1, 3.03], [9.45, 3.66, 8.03], [9.43, 0.62, 2.44], [2.15, 10.48, 10.21], [7.46, 4.11, 10.16], [1.18, 7.37, 4.34], [8.39, 8.29, 3.46], [2.51, 0.47, 4.66], [6.02, 7.41, 9.17], [4.75, 2.53, 6.46], [7.08, 1.49, 1.11], [2.6, 7.6, 8.62], [2.67, 6.72, 0.48], [8.93, 6.54, 8.38], [1.61, 0.84, 1.8], [9.1, 6.05, 5.22], [0.65, 5.32, 9.76], [10.84, 8.33, 9.68]]}}, "density": {"method": "The volume that VASP's r²SCAN+rVV10 gave after the learned potential's quench.", "known_error": "It was 4% from the measured density (root mean square) in 45 oxide glasses and dense films.", "g_per_cm3": 5.98}, "thermal_conductivity": {"method": "Calculated by the harmonic theory of Allen and Feldman, in r²SCAN+rVV10 without spin, by our plane-wave PAW DFT code. That relaxed the cell's atoms again at its volume, to 0.003 eV/Å, and found its force constants by perturbation theory, at 500 eV and Γ. They were interpolated to 4×4×4 wavevectors, with the long-ranged forces of the Born charges. A mode's diffusivity sums its couplings to the others by the heat flux, and we gave that sum's delta function a Gaussian's standard deviation of 0.9 meV, which is four spacings of the lower half of the modes. The modes have Bose–Einstein statistics, and the structure is frozen at every temperature. Anharmonicity, the long free paths of sound waves, any electrons' heat and a film's interfaces are left out.", "known_error": "It usually reads low, and it failed its check on films. For about 55 bulk oxide glasses at room temperature, it gave a median 0.8 of the measured value, and 0.65 to 1.1 for eight in ten. About a quarter of those were measured as diffusivities, which we multiplied by our own heat capacities. For 19 oxide and nitride films the median was 0.8 too, but that range was 0.5 to 1.6, and it predicted the changes between one laboratory's films no better than assuming none. In–Zn and In–Ga–Zn oxides read 0.45 to 0.75, and no oxide of Hf or Zr could be checked. Other temperatures are nearly unchecked, and the cold values can be much lower still, as Si₃N₄'s was at 100 K.", "at_300_k_w_per_m_k": 0.725, "along_x_y_and_z_at_300_k_w_per_m_k": [0.7, 0.744, 0.73], "by_temperature_w_per_m_k": {"100 K": 0.441, "150 K": 0.559, "200 K": 0.637, "250 K": 0.689, "300 K": 0.725, "400 K": 0.767, "500 K": 0.789, "600 K": 0.803}}, "dielectric_response": {"method": "Perturbation theory in r²SCAN+rVV10 by our DFT code, on a shifted 2×2×2 mesh, with the ions' part from the harmonic modes at Γ. One soft mode can dominate that part in a cell.", "known_error": "These weren't themselves checked against measurements. In 356 oxide cells both constants were a median 2% above those of a method in VASP, whose static constant erred by about 25% against measured oxides. That one was 1.6 to 1.8 times too high for five of nine films with much La or Zr, and only 0.4 to 0.6 of the four highest measured constants, those of Nb₂O₅, SrTa₂O₆, LaLuO₃ and a bismuth borate.", "electronic_dielectric_constant": 4.48, "static_dielectric_constant": 13.8, "mean_born_charges_e": {"In": 3.12, "O": -2.09, "Zn": 2.1}}, "run_times": ["r²SCAN+rVV10 relaxation, perturbation theory with a field and Allen–Feldman sums in our DFT code (104 atoms): 767 s on 16 vCPUs (AMD EPYC)."]}